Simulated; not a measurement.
{"formula": "YAl7N8", "space_group": "Cm", "property": "barrier to an ion's migration", "of": {"ion": "Y", "charge": 3, "mechanism": "vacancy", "path": "the easiest"}, "method": {"name": "r²SCAN in a supercell, on paths from nudged elastic bands in the learned potential PET-OMat", "program": "The DFT code, with UPET 0.3.1 and ASE 3.30 for the paths"}, "notes": ["The barrier is the least energy, above the lowest form of one isolated vacancy, at which the hops that were found join into an endless path. The energy to make the vacancy, its binding to other defects, and zero-point motion are left out.", "The potential's own values and the size corrections come from structures that the learned potential PET-OMat relaxed and DFT didn't. The potential was trained on PBE, and has no notion of charge.", "Each energy has its own size correction, for the strain between the defect and its periodic copies, which the potential finds in a cell of 320 atoms. By a sum over point charges, the charge's interaction with its copies makes the barrier too high by about 4.2 eV divided by the static permittivity, which wasn't calculated.", "Within one search, any second potential only recalculates the energies, with no atom moved, and its figures aren't given here.", "The search follows a limited number of forms and hops, and can miss a lower path.", "Fixed settings of the search for hops, unless a run says otherwise: BFGS relaxes the defect's forms to 0.015 eV/Å or for 150 steps, whichever comes first. A band starts with 5 to 9 images between its ends, and has springs of 1 eV/Å² and the improved tangent. FIRE moves it to 0.3 eV/Å or for 25 steps, and then, with its top image climbing and looser limits for the others, to 0.04 eV/Å or for 80 steps. A band that passes a resting place is split there. A top image that hasn't settled is then moved on its own, by BFGS. A hop is given up if its ends relax to other places, if over 0.12 eV/Å is left on its top image, or if an atom jumps over 2.2 Å between images. In a larger cell BFGS relaxes each form and saddle to 0.01 eV/Å or for 110 steps, with a saddle kept from moving along its band. Any band still running 120 minutes into the search is stopped, and so is any relaxation at 180 minutes.", "Fixed settings of DFT's correction of a hop: it takes up to 10 quasi-Newton steps, which start from the potential's force constants and move no atom over 0.2 Å. They end once the next is predicted to change the energy by under 0.02 eV, or 0.06 after the last that is allowed, and that change is added. A saddle whose first forces reach 0.15 eV/Å (rms) is also tested by a step off it, if any step is left.", "The remaining notes are on the crystal's structure and ground state.", "The gap in r²SCAN is typically 20 to 30% too narrow, by our tests."], "caution": "Some of these results are doubtful; see the notes after them.", "values": {"barrier_by_its_own_sites_alone_eV": 4.25, "path_crosses_the_crystal": "in the ab plane", "hops_calculated_in_DFT": [{"between": "two Y sites", "length_Å": 6.01, "direction": "along ⟨110⟩", "saddle_above_the_lowest_form_eV": 4.25}], "neighbours_of_the_moving_ion": {"at_the_limiting_saddle": "3 N at 2.14 to 2.18 Å and 6 Al at 2.73 to 3.11 Å", "nearest_other_atom_there": "N at 2.82 Å", "nearest_N_there_had_they_not_moved": "1.75 to 2.06 Å", "nearest_N_when_it_is_on_its_lattice_site": "4 at 2.13 to 2.19 Å"}, "size_correction_in_the_barrier_eV": -0.58, "by_the_learned_potential_alone": {"barrier_by_its_own_sites_alone_eV": 4.71, "energies_along_the_limiting_hop_without_size_correction_eV": [0.0, 2.1, 3.08, 4.36, 5.0, 4.37, 4.71, 5.29, 4.64, 2.42, 0.0], "limiting_hop_bows_by_Å": 0.9}}, "structure": {"cell": {"a": 10.182, "b": 6.377, "c": 7.505, "beta": 132.21}, "sites": [["Y", "2a", 0, 0, 0], ["Al", "2a", 0.0957, 0, 0.6747], ["Al", "2a", 0.5066, 0, 0.017], ["Al", "2a", 0.5782, 0, 0.6701], ["Al", "4b", 0.2526, 0.2555, 0.5069], ["Al", "4b", 0.3453, 0.2474, 0.1841], ["N", "2a", 0.219, 0, 0.0078], ["N", "2a", 0.285, 0, 0.6752], ["N", "2a", 0.7011, 0, 0.0124], ["N", "2a", 0.7467, 0, 0.6391], ["N", "4b", 0.0348, 0.2706, 0.1953], ["N", "4b", 0.4445, 0.2547, 0.5126]], "relaxed_in": "r²SCAN", "starting_structure": "an ordered model of a disordered alloy, made by putting other elements into a structure from the Materials Project or the Crystallography Open Database and relaxing it with the learned potential PET-OMat"}, "ground_state": {"method": "r²SCAN", "program": "dft", "energy_above_hull_meV_per_atom": 152, "magnetic_order": "none"}, "notes_on_the_results": {"notes": ["Only hops between Y's own sites were tried, and the limiting one is 6.01 Å long, while Al has like sites 3.15 Å from them. A path by way of those is probably lower, so this needn't be Y's real barrier. In three zinc-blende alloys, an ion's barrier by such long hops was 1.7 to 2.3 times that by short ones, at a composition where it had most of the sites.", "The supercell has 64 atoms and repeats every 9.8 Å, with the crystal's lattice held. The vacancy is made by removing Y³⁺, against a uniform background charge, so no polaron goes with it. A real vacancy may take a lower charge than that. PET-MAD was tried first, but didn't reach the saddle of a hop that might decide the barrier.", "In the potential, and before any correction for the cell's size, the limiting hop has a resting place on the way, 0.92 eV below the saddle.", "On the potential's vacancy and saddle, r²SCAN found forces of 1.02 eV/Å (rms). Relaxing them in r²SCAN moved atoms by up to 0.19 Å. That took 3 steps for the vacancy and 5 steps for the saddle.", "The limiting hop has another hump, at 5.00 eV in the potential, which DFT didn't calculate, so the barrier may be higher.", "No barrier is given for all three directions, since the search in the learned potential found no path in all three directions among the hops of up to 7.3 Å that it screened. It dropped 2 of those, for lying over about 5 eV halfway or for sliding to another resting place. Longer hops weren't tried.", "The potential's own barrier is rough, as any over 3 eV is, since a potential learns few cells that are so squeezed."]}, "run_times": {"this_property": ["The learned potential PET-MAD, relaxations and nudged elastic bands for a vacancy's hops (63 atoms, minima and saddles relaxed again with 319 atoms): 19 min on 16 vCPUs (AMD EPYC).", "The learned potential PET-OMat, relaxations and nudged elastic bands for a vacancy's hops (63 atoms, at least 1 path, minima and saddles relaxed again with 319 atoms): 13 min on 16 vCPUs (Intel Xeon).", "The learned potential PET-OMat, finite-difference Hessian to precondition DFT's steps, 2 runs (63 atoms): 35 to 36 s each on 4 vCPUs (Intel Xeon).", "r²SCAN single point, 11 runs (63 atoms, 1 k-point, charged cell): 6 to 16 s each on 4 vCPUs, summing to 1.8 min.", "Together these used 8.7 vCPU-hours."]}}